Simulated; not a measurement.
{"formula": "PtBi5", "space_group": "Cm", "property": "relaxed structure and formation energy", "method": {"name": "r²SCAN+rVV10", "program": "dft"}, "notes": ["The values with spin–orbit coupling rest on a further run, with no atom moved. All the others leave it out. In our tests on four compounds of Pb, formation energies lay 0.12 eV per atom below measured enthalpies on average without the coupling, and 0.03 below with it.", "The hull is built from a list of measured and predicted phases of these elements, in the same method. Most of those were relaxed by a learned potential and then loosely by DFT, which in a few left the potential's cell as it was.", "In our tests the cohesive energies of 22 transition metals missed by 0.4 eV per atom on average, and a compound carries its elements' errors in proportion.", "Without spin–orbit coupling, which lowers free atoms of Tl, Pb, Bi and Po, the cohesive energy is too high.", "The states at the Fermi level are averaged over about 0.1 eV.", "A label such as Bi1 counts that element's sites, in the structure's order.", "The formation energy is relative to fcc Pt and rhombohedral Bi.", "Our list of phases has no other structure of this formula, so none was compared."], "caution": "Some of these results are doubtful; see the notes after them.", "values": {"formation_energy_eV_per_atom": -0.029, "energy_above_hull_meV_per_atom": 108, "cohesive_energy_eV_per_atom": 3.17, "band_gap_eV": 0.0, "states_at_fermi_level_per_eV_per_atom": 0.35, "unenhanced_sommerfeld_coefficient_mJ_per_K2_per_mol_of_atoms": 0.82, "density_g_per_cm3": 11.66, "volume_Å3_per_atom": 29.44, "magnetic_order": "none", "formation_energy_with_spin_orbit_eV_per_atom": 0.002, "band_gap_with_spin_orbit_eV": 0.0, "states_at_fermi_level_with_spin_orbit_per_eV_per_atom": 0.35, "dimensions_of_bonding": 3, "is_polar": true, "nearest_neighbours_Å": {"Pt–Bi": 2.77, "Bi–Bi": 3.06}, "neighbours": {"Pt": "7 Bi at 2.77 to 2.91 Å", "Bi1": "1 Pt at 2.77 Å and 6 Bi (2 at 3.13, 2 at 3.43 and 2 at 3.48 Å)", "Bi2": "2 Pt at 2.89 Å and 1 Bi at 3.06 Å", "Bi3": "2 Pt at 2.91 Å and 6 Bi (1 at 3.06, 1 at 3.32 and 4 at 3.43 Å)", "Bi4": "2 Pt at 2.82 Å (90° apart) and 2 Bi at 3.17 and 3.32 Å", "Bi5": "5 Bi (2 at 3.13, 1 at 3.17 and 2 at 3.43 Å)"}, "lowest_mixture_of_other_formulas": [{"formula": "PtBi2", "space_group": "Pbca", "share_of_atoms": 0.5, "formation_energy_eV_per_atom": -0.274, "structure_is_from": "the Materials Project"}, {"formula": "Bi", "share_of_atoms": 0.5}], "energy_above_that_mixture_meV_per_atom": 108}, "structure": {"cell": {"a": 13.013, "b": 4.003, "c": 6.797, "beta": 93.8}, "sites": [["Pt", "2a", 0, 0, 0], ["Bi", "2a", 0.048, 0, 0.4033], ["Bi", "2a", 0.3648, 0, 0.1482], ["Bi", "2a", 0.4215, 0, 0.7183], ["Bi", "2a", 0.6505, 0, -0.0361], ["Bi", "2a", 0.7247, 0, 0.5297]], "relaxed_in": "r²SCAN+rVV10", "before_relaxation": {"source": "a calculated one from the Alexandria database", "space_group": "Cm", "cell": {"a": 14.246, "b": 4.097, "c": 6.693, "beta": 107.27}, "sites": [["Pt", "2a", 0, 0, 0], ["Bi", "2a", 0.0587, 0, 0.4395], ["Bi", "2a", 0.3767, 0, 0.1045], ["Bi", "2a", 0.4275, 0, 0.6712], ["Bi", "2a", 0.6449, 0, 0.0682], ["Bi", "2a", 0.7345, 0, 0.6523]]}}, "notes_on_the_results": {"notes": ["DFT reaches this structure both by itself and after a learned potential has taken the relaxation's first steps. No distortion of lower symmetry was looked for, except any that an order of spins or orbitals brings, so the crystal may be unstable against one.", "The crystal's relaxation moved far from the starting structure.", "No moments survive from a start with parallel spins."], "on_the_method": {"known_error": "On compounds with a large volume per atom in our tests, it missed measured formation enthalpies by 0.06 eV per atom and volumes by 1.7% on average. Its competing phases and elements may have used any of our builds. Put on one zero, their energies agreed within 0.13 meV per atom in nine of ten, but about one magnetic run in fifty ended in another state."}}, "run_times": {"relaxation_and_ground_state": ["The learned potential PET-MAD, first guess at the structure, which DFT may not use (6 atoms): 12 s on 4 vCPUs (AMD EPYC).", "r²SCAN+rVV10 single point, 3 runs (6 atoms): from 16 s (200 k-points, light settings) to 18 s (60 k-points, spin-polarised) on 4 vCPUs (Intel Xeon), summing to 51 s.", "r²SCAN+rVV10 single point (6 atoms, 200 k-points, spin-polarised, light settings): 7 s on 16 vCPUs (AMD EPYC).", "r²SCAN+rVV10 relaxation, 2 runs (6 atoms): 20 s (540 k-points, 7 steps) and 21 s (225 k-points, 8 steps) on 16 vCPUs.", "r²SCAN+rVV10 relaxation, 2 runs (6 atoms, 80 k-points): 37 s (8 steps) and 38 s (10 steps) on 4 vCPUs (Intel Xeon).", "r²SCAN+rVV10 single point with band energies (6 atoms, 270 k-points, bands at 366 k-points): 11 s on 16 vCPUs (AMD EPYC).", "r²SCAN+rVV10 single point with density of states (6 atoms, 128 k-points, 1,024-point k-mesh for the density of states): 16 s on 16 vCPUs (Intel Xeon).", "r²SCAN+rVV10+SOC single point with density of states (6 atoms, 128 k-points, 1,024-point k-mesh for the density of states): 76 s on 16 vCPUs (Intel Xeon).", "Together these used 49 vCPU-minutes."]}}